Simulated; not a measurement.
{"formula": "AgAuC4S4O12F12", "space_group": "C2/c", "property": "effective masses", "method": {"name": "r²SCAN+rVV10 without spin–orbit coupling or phonons, as the bare bands' conductivity masses, averaged over each edge's carriers at 300 K", "program": "The DFT code and BoltzTraP2 26.3.1"}, "notes": ["The layers lie in the bc plane.", "A carrier's mass is the harmonic mean over directions.", "The distance to the next band is the least at one k-point, among the states within 0.1 eV of the edge.", "A density-of-states mass gives the effective density of states at 300 K, and can lie under the conductivity mass where a band isn't parabolic.", "Values are capped at 50 mₑ. A heavier mass is only rough, and the interpolation's noise can make it far too light.", "Coordinates of k are in the reciprocal axes of the conventional cell.", "The remaining notes are on the crystal's structure and ground state.", "r²SCAN+rVV10 puts Cu's and Ag's filled d levels too high, so such a compound's gap is typically 0.8 to 1.5 eV too narrow, and can close."], "caution": "Some of these results are doubtful; see the notes after them.", "values": {"electron_mass_mₑ": "over 50", "electron_masses_by_direction_mₑ": {"along b": "over 50", "at 14° from c": "over 50", "at 14° from the normal to the bc plane": "over 50"}, "electron_mass_within_layers_mₑ": "over 50", "electron_density_of_states_mass_mₑ": 19, "effective_density_of_conduction_states_at_300_K_per_cm3": 2.1e+21, "conduction_bottom_at": "zone-boundary point k = (1, 0, 0)", "distance_to_the_next_conduction_band_eV": 0.0, "hole_mass_mₑ": 9.7, "hole_masses_by_direction_mₑ": {"along b": 3.8, "along c": 23, "normal to the bc plane": "over 50"}, "hole_mass_within_layers_mₑ": 6.5, "hole_density_of_states_mass_mₑ": 7.7, "effective_density_of_valence_states_at_300_K_per_cm3": 5.4e+20, "valence_top_at": "zone-boundary point k = (0.5, 0.5, 0)", "distance_to_the_next_valence_band_eV": 0.0}, "structure": {"cell": {"a": 21.672, "b": 4.787, "c": 17.236, "beta": 101.89}, "sites": [["Ag", "4e", 0, 0.3502, 0.25], ["Au", "4a", 0, 0, 0], ["C", "8f", 0.171, 0.2192, 0.9078], ["C", "8f", 0.1732, 0.1799, 0.6468], ["S", "8f", 0.0846, 0.1593, 0.8811], ["S", "8f", 0.0925, 0.3315, 0.6265], ["O", "8f", 0.0542, 0.4273, 0.878], ["O", "8f", 0.0523, 0.0656, 0.6091], ["O", "8f", 0.0773, 0.0118, 0.4533], ["O", "8f", 0.0859, 0.4924, 0.0582], ["O", "8f", 0.0755, 0.0077, 0.3104], ["O", "8f", 0.0867, 0.4467, 0.7015], ["F", "8f", 0.1858, 0.3774, 0.9719], ["F", "8f", 0.1881, 0.348, 0.8472], ["F", "8f", 0.1878, 0.0884, 0.5801], ["F", "8f", 0.2004, 0.0247, 0.4204], ["F", "8f", 0.1763, -0.0296, 0.6977], ["F", "8f", 0.2135, 0.6213, 0.178]], "relaxed_in": "r²SCAN+rVV10", "starting_structure": "a calculated one from the Materials Cloud three-dimensional crystals database, as copied in the data set Massive Atomic Diversity"}, "ground_state": {"method": "r²SCAN+rVV10", "program": "dft", "energy_above_hull_meV_per_atom": 193, "magnetic_order": "none"}, "notes_on_the_results": {"notes": ["Electrons, whose edge lies at the zone-boundary point k = (1, 0, 0): 55 mₑ along b, 790 at 14° from c and 1500 at 14° from the normal to the bc plane, with a harmonic mean of 150. Within the layers the mass runs from 55 mₑ along b to 820 along c, with a harmonic mean of 100. Their density-of-states mass, with all bands and valleys, is 19.2 mₑ. At the edge's own wavevector, the next band lies 0.01 eV higher. Among the states within 0.1 eV of the edge, that vertical distance falls to zero.", "Holes, whose edge lies at the zone-boundary point k = (0.5, 0.5, 0): 3.77 mₑ along b, 23.3 along c and 1700 normal to the bc plane, with a harmonic mean of 9.72. Within the layers the mass runs from 3.77 mₑ along b to 23.3 along c, with a harmonic mean of 6.49. Their density-of-states mass, with all bands and valleys, is 7.74 mₑ. At the edge's own wavevector, the next band lies 0.04 eV lower. Among the states within 0.1 eV of the edge, that vertical distance falls to zero.", "The gap of these bands, 0.74 eV, is well under HSE06's with spin–orbit coupling, 2.01, so their edges may be other states than the real ones, or have other shapes.", "The remaining notes are on the crystal's structure and ground state.", "The crystal's relaxation moved far from the starting structure."], "on_the_method": {"known_error": "We have no test on bands as narrow as its electrons' and holes', whose masses depend strongly on the functional, and whose real carriers often hop as small polarons."}}, "run_times": {"this_property": ["r²SCAN+rVV10 single point with band energies, 5 runs (68 atoms, 40 k-points): from 22 s (bands at 1 k-point) to 6.0 min (bands at 320 k-points) on 16 vCPUs (AMD EPYC), summing to 12 min.", "BoltzTraP2, band interpolation and Boltzmann transport (68 atoms, 6 bands, 104 irreducible k-points): 3 s on 4 vCPUs (AMD EPYC).", "Together these used 3.2 vCPU-hours."]}}